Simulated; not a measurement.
{"formula": "KEuO2", "space_group": "P6_3/mmc", "property": "Mössbauer parameters", "of": {"nucleus": "151Eu"}, "method": {"name": "r²SCAN", "program": "dft", "known_error": "In our tests its isomer shifts missed 26 measured ones by 1.3 mm/s on average, of a range of 14."}, "notes": ["The parameters are for atoms at rest. Velocities are for the γ ray of 21.54 keV. The coupling is eQVzz, for the ground level's tabulated quadrupole moment Q of +903 mb (Stone, IAEA, INDC(NDS)-0833, 2021).", "The isomer shift is against EuF₃, from the density at the nucleus by a straight line that is fitted to the measured shifts of 26 sites. It spreads the shifts of Eu(II) about half as widely again as they are measured. For Eu(III) it has held only in oxides and a fluoride. Beside Cl and Br, r²SCAN left that ion partly divalent, and its shift 4 mm/s too low. We haven't compared this nucleus's calculated couplings with measured ones.", "Spin–orbit coupling is left out, which can move the gradients at and beside Eu. In our tests it moved some heavy elements' by next to nothing, and Bi's in Bi₂Se₃ by over half.", "The gradients are those of the magnetic state, whose order, uneven filling of the orbitals or slight distortion can give a site a gradient or an asymmetry that the structure's symmetry forbids.", "The line was fitted to shifts from −13.6 to +0.8 mm/s, so one outside that range may be further off.", "The remaining notes are on the crystal's structure and ground state.", "r²SCAN puts Eu's filled 4f levels too high, which narrows the gap of a compound of divalent Eu or closes it, and its volume can be 5% too small. It also binds trivalent Eu too weakly, by about 0.6 eV for each Eu atom beyond its usual error, in our test against measurement.", "Beside the open 4f shell of trivalent Ce, Eu or Yb, the gap in r²SCAN usually opens at the 4f levels, and was 4 to 8 times too narrow in our tests on five oxides.", "r²SCAN can choose the wrong magnetic order, or give one to a crystal that really has none."], "caution": "The crystal's structure or ground state is in some doubt; see the notes after the results.", "structure": {"cell": {"a": 3.549, "c": 12.37}, "sites": [["K", "2c", "1/3", "2/3", 0.25], ["Eu", "2a", 0, 0, 0], ["O", "4f", "1/3", "2/3", 0.5939]], "relaxed_in": "r²SCAN", "starting_structure": "a guess, made by putting other elements into another crystal's structure, and relaxing or resizing it with learned potentials"}, "values": {"sites": {"Eu": {"isomer_shift_mm_per_s": 1.5, "quadrupole_coupling_mm_per_s": null}}}, "ground_state": {"method": "r²SCAN", "program": "dft", "energy_above_hull_meV_per_atom": 5, "magnetic_order": "ferromagnetic", "kind_of_order_is_decided_in_this_method": false}, "notes_on_the_results": {"notes": ["At Eu the calculation gives a quadrupole coupling eQVzz of +20.80 mm/s, from Vzz = +16.6 along c and η = 0, with Vzz in 10²¹ V/m².", "No quadrupole coupling is given as a value, since the f shell isn't half full, and this calculation can't be relied on for which of its orbitals are filled.", "No hyperfine field is given, since in our tests at Eu and Gd its contact part was 3 to 8 times the whole measured field.", "The remaining notes are on the crystal's structure and ground state.", "The crystal lies 5 meV per atom above another structure of this formula, one from the Materials Project in space group R-3m.", "Its Eu has a moment of about 6 μB, which marks it as trivalent, or nearly so. The real trivalent ion has no moment in its ground state, since its orbital moment, which is left out here, cancels its spin. r²SCAN also puts its one empty majority-spin 4f level at or just above the Fermi level, which closes any real gap or makes it far too narrow.", "The magnetic order is undecided, since the lowest states are too close to rank with confidence."]}, "run_times": {"this_property": ["r²SCAN single point with electric field gradients (8 atoms, 484 k-points, spin-polarised): 76 s on 4 vCPUs (Intel Xeon)."]}}